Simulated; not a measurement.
{"formula": "ZrMn5P3", "space_group": "P2_1/m", "property": "relaxed structure and formation energy", "method": {"name": "r²SCAN", "program": "dft", "known_error": "On magnetic metals in our tests, it missed measured formation enthalpies by 0.08 eV per atom and volumes by 2% on average. Its competing phases and elements may have used any of our builds. Put on one zero, their energies agreed within 0.13 meV per atom in nine of ten, but about one magnetic run in fifty ended in another state."}, "notes": ["A learned potential took the relaxation's first steps, and DFT finished it. No distortion of lower symmetry was looked for, except any that an order of spins or orbitals brings, so the crystal may be unstable against one.", "The hull is built from a list of measured and predicted phases of these elements, in the same method. Most of those were relaxed by a learned potential and then loosely by DFT, which in a few left the potential's cell as it was.", "In our tests the cohesive energies of 22 transition metals missed by 0.4 eV per atom on average, and a compound carries its elements' errors in proportion.", "The states at the Fermi level are averaged over about 0.1 eV.", "A label such as Mn1 counts that element's sites, in the structure's order.", "Our list of phases has no other structure of this formula, so none was compared.", "r²SCAN can give a metal moments that are too large, or that the real one lacks, and can choose the wrong order.", "r²SCAN's large moments on Mn made several metals' volumes over 5% too large in our tests."], "caution": "Some of these results are doubtful; see the notes after them.", "values": {"formation_energy_eV_per_atom": -0.767, "energy_above_hull_meV_per_atom": 0, "cohesive_energy_eV_per_atom": 4.32, "band_gap_eV": 0.0, "states_at_fermi_level_per_eV_per_atom": 0.45, "unenhanced_sommerfeld_coefficient_mJ_per_K2_per_mol_of_atoms": 1.06, "density_g_per_cm3": 6.43, "volume_Å3_per_atom": 13.17, "magnetic_order": "ferrimagnetic", "kind_of_order_is_decided_in_this_method": false, "net_moment_μB_per_formula_unit": 0.75, "dimensions_of_bonding": 3, "is_polar": false, "nearest_neighbours_Å": {"Mn–P": 2.29, "Zr–P": 2.74}, "neighbours": {"Zr": "6 P (2 at 2.74, 2 at 2.76 and 2 at 2.79 Å), 11 Mn at 3.07 to 3.50 Å and 2 Zr at 3.58 Å [ZrP₆ trigonal prism]", "Mn1 and Mn3": "4 P at 2.29 to 2.40 Å, 5 Mn at 2.62 to 2.86 Å and 3 Zr at 3.07 to 3.26 Å [MnP₄ tetrahedron, angles 97 to 116°]", "Mn2": "4 P (3 at 2.33 and 1 at 2.35 Å), 7 Mn (4 at 2.53, 1 at 2.75 and 2 at 2.76 Å) and 1 Zr at 3.11 Å [MnP₄ tetrahedron, angles 97 to 115°]", "Mn4": "5 P (1 at 2.51, 2 at 2.52 and 2 at 2.62 Å) and 8 Mn at 2.72 to 2.86 Å", "Mn5": "4 P (2 at 2.33 and 2 at 2.37 Å), 5 Mn (4 at 2.53 and 1 at 2.72 Å) and 3 Zr (2 at 3.09 and 1 at 3.13 Å) [MnP₄ tetrahedron, angles 98 to 115°]", "P1, P2 and P3": "7 Mn at 2.29 to 2.62 Å and 2 Zr at 2.74 to 2.79 Å"}, "lowest_mixture_of_other_formulas": [{"formula": "Zr2Mn12P7", "space_group": "P-6", "share_of_atoms": 0.933, "formation_energy_eV_per_atom": -0.74, "structure_is_by_analogy": true}, {"formula": "ZrMnP", "space_group": "Pnma", "share_of_atoms": 0.067, "formation_energy_eV_per_atom": -1.096, "structure_is_from": "the Materials Project"}], "energy_above_that_mixture_meV_per_atom": -3}, "structure": {"cell": {"a": 7.14, "b": 3.581, "c": 9.442, "beta": 100.75}, "sites": [["Zr", "2e", 0.1886, 0.25, 0.2755], ["Mn", "2e", 0.0826, 0.25, 0.593], ["Mn", "2e", 0.3756, 0.25, 0.0034], ["Mn", "2e", 0.4642, 0.25, 0.5928], ["Mn", "2e", 0.6895, 0.25, 0.2227], ["Mn", "2e", 0.8737, 0.25, 0.9956], ["P", "2e", 0.0892, 0.25, 0.8375], ["P", "2e", 0.5818, 0.25, 0.8359], ["P", "2e", 0.7481, 0.25, 0.4933]], "relaxed_in": "r²SCAN", "before_relaxation": {"source": "a guess, made by putting other elements into another crystal's structure, and relaxing or resizing it with learned potentials", "space_group": "P2_1/m", "cell": {"a": 7.012, "b": 3.589, "c": 9.473, "beta": 100.75}, "sites": [["Zr", "2e", 0.1961, 0.25, 0.2774], ["Mn", "2e", 0.0823, 0.25, 0.588], ["Mn", "2e", 0.3747, 0.25, 0.0067], ["Mn", "2e", 0.459, 0.25, 0.5877], ["Mn", "2e", 0.692, 0.25, 0.2328], ["Mn", "2e", 0.874, 0.25, 0.9933], ["P", "2e", 0.0909, 0.25, 0.837], ["P", "2e", 0.5706, 0.25, 0.8333], ["P", "2e", 0.7483, 0.25, 0.4975]]}}, "notes_on_the_results": {"notes": ["Through its 6 P, Zr shares faces with 2 Zr, edges with 12 Mn, and corners with 18 Mn. Through their 4 P, Mn1, Mn3 and Mn5 each share edges with 3 Zr and 5 Mn, and corners with 2 Zr and 14 Mn (Mn–P–Mn 97 to 141°). Through its 4 P, Mn2 shares edges with 1 Zr and 7 Mn, and corners with 6 Zr and 10 Mn (Mn–P–Mn 99 to 132°). Through its 5 P, Mn4 shares edges with 2 Zr and 10 Mn, and corners with 6 Zr and 10 Mn (Mn–P–Mn 111 to 134°).", "The formation energy is relative to ω-Zr (lower in r²SCAN than its usual form), antiferromagnetic δ-Mn (lower in r²SCAN than its usual form) and black P (measured enthalpies usually start from red P or else from white P, which lies higher).", "The relaxed crystal is itself among the listed phases, one built by analogy with a form of ZrCr₅P₃.", "The magnetic order is undecided, since the lowest states are too close to rank with confidence."]}, "run_times": {"relaxation_and_ground_state": ["The learned potential PET-OMat, first guess at the structure, which DFT may not use (18 atoms): 10 s on 4 vCPUs (AMD EPYC).", "r²SCAN single point (18 atoms, 48 k-points, spin-polarised): 26 s on 4 vCPUs (AMD EPYC).", "r²SCAN single point, 91 runs (spin-polarised): from 13 s (18 atoms, 192 k-points, light settings) to 81 s (36 atoms, 196 k-points) on 16 vCPUs, summing to 41 min.", "r²SCAN relaxation, 6 runs (spin-polarised): from 40 s (18 atoms, 168 k-points, 7 steps) to 2.5 min (36 atoms, 90 k-points, 6 steps) on 16 vCPUs (AMD EPYC), summing to 6.6 min.", "r²SCAN single point with band energies (18 atoms, 360 k-points, bands at 274 k-points, spin-polarised): 52 s on 16 vCPUs (AMD EPYC).", "Together these used 13 vCPU-hours."]}}